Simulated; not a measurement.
{"formula": "Ag2SnSe2S", "space_group": "Cmc2_1", "property": "point defect", "of": {"defect": "Ag vacancy"}, "method": {"name": "r²SCAN+rVV10 supercell at one k-point, searched from several starting structures in PBEsol, corrected for its size, and set against HSE06's band edges", "program": "VASP 6.6.1, with our DFT code for the band edges and the permittivity, and pydefect 0.10.1 for the correction", "known_error": "This sort of defect wasn't checked systematically, but donors' levels deeper than 0.1 eV were 0.4 eV from measured ones on average, and anion vacancies' 0.6 eV; formation energies were 0.5 eV off for Schottky and Frenkel pairs, nearly all in halides, and a like calculation of neutral oxygen vacancies was 0.8 eV off."}, "notes": ["The remaining notes are on the crystal's structure and ground state.", "r²SCAN+rVV10 puts Cu's and Ag's filled d levels too high, so such a compound's gap is typically 0.6 to 1.1 eV too narrow, and can close."], "caution": "Some of these results are doubtful; see the notes after them.", "structure": {"cell": {"a": 12.493, "b": 7.324, "c": 6.826}, "sites": [["Ag", "8b", 0.1465, 0.1598, 0], ["Sn", "4a", 0, 0.3315, 0.4779], ["Se", "8b", 0.1699, 0.178, 0.3801], ["S", "4a", 0, 0.3517, 0.8466]], "relaxed_in": "r²SCAN+rVV10", "starting_structure": "a calculated one from the Alexandria database"}, "values": {"host_band_gap_eV": 0.81, "stable_charges": [0, -1], "transition_levels": [{"charges": "0/-1", "above_valence_band_eV": 0.19, "below_conduction_band_eV": 0.62, "kind": "shallow acceptor"}], "formation_energy_with_fermi_level_at_valence_band_top_eV": {"0": 0.69, "-1": 0.88}, "formation_energy_with_fermi_level_in_mid_gap_eV": 0.47, "growth_for_these_energies": {"favours_the_defect": "most", "chemical_potentials_from_elements_at_0_K_eV": {"Ag": -0.17}, "in_equilibrium_with": ["the phases into which the crystal would decompose, in its place", "solid SnSe₂ from the Materials Project", "solid Ag₈SnSe₆ from the Materials Project", "solid AgSe₂ (structure by analogy)"]}, "opposite_growth": {"chemical_potentials_from_elements_at_0_K_eV": {"Ag": -0.1}, "in_equilibrium_with": ["the phases into which the crystal would decompose, in its place", "solid SnSe₂ from the Materials Project", "solid AgSnSe₂ from the Materials Project"], "adds_to_formation_energy_eV": 0.07}}, "ground_state": {"method": "r²SCAN+rVV10", "program": "our DFT code", "energy_above_hull_meV_per_atom": 39, "magnetic_order": "none"}, "notes_on_the_results": {"notes": ["Charges from +1 to −1 were calculated, in a supercell of 48 atoms whose images lie 10.0 Å apart. There, at one mean-value k-point, away from Γ, VASP relaxed six defect structures with PBEsol, and then, with r²SCAN+rVV10, the best at each charge that the defect held. A relaxation stops, often at its first step in the second functional, once it is predicted to gain under 4 meV more in the first or 8 meV in the second, and that gain is counted. One that runs out of steps may have up to 50 meV left. The size correction (after Kumagai and Oba) uses a static permittivity of 10.4 to 13.2 by axis, from our DFT code's perturbation theory with r²SCAN. That functional gives this crystal a direct gap of only 0.35 eV, so the permittivity is a rough one, from a coarse k-mesh that avoids the points of high symmetry.", "Aligned by the mean electrostatic potential, HSE06's valence-band top lies 0.38 eV below r²SCAN+rVV10's, and its conduction-band bottom 0.22 eV above r²SCAN+rVV10's, whose gap is 0.21 eV with the supercell's settings. These values leave out spin–orbit coupling, which hardly changes the ground state's gap. Unless it is said below, a deep level stays put while those edges move, so its depth changes by that edge's shift.", "The level (0/−1) is shallow: no deeper state of its hole was found by a search that began in PBEsol, and a hydrogen-like model with a calculated band mass of 1.8 free-electron masses binds it by roughly 0.19 eV.", "At a charge of −1, its nearest S (at first 2.53 Å away) moves about 0.15 Å inwards, and its 3 nearest Se (at first 2.61 to 2.71 Å away) move about 0.3 Å inwards.", "These energies put the crystal 39 meV per atom above its competing phases of other formulas, so it is taken as level with them, which narrows the chemical potentials' range or fixes them."]}, "run_times": {"this_property": ["Our DFT code, r²SCAN single point, 2 runs (12 atoms): 26 s (36 k-points) and 39 s (120 k-points) on 4 vCPUs (Intel Xeon).", "Our DFT code, r²SCAN single point with band energies (12 atoms, 72 k-points, bands at 84 k-points): 13 s on 16 vCPUs (AMD EPYC).", "Our DFT code, r²SCAN single point with band energies, 2 runs (12 atoms): 22 s (64 k-points, bands at 4 k-points) and 36 s (72 k-points, bands at 8 k-points) on 4 vCPUs.", "Our DFT code, HSE06 single point with band energies, 2 runs (12 atoms, 60 k-points): 3.0 min (bands at 1 k-point) and 5.2 min (bands at 5 k-points) on 16 vCPUs (AMD EPYC).", "Our DFT code, HSE06 single point (12 atoms, 60 k-points): 1.9 min on 16 vCPUs (AMD EPYC).", "Our DFT code, r²SCAN DFPT permittivity and Born charges with their ground state (12 atoms, 36 k-points): 4.1 min on 16 vCPUs (AMD EPYC).", "Our DFT code, r²SCAN DFPT Γ-point phonons with their ground state (12 atoms, 36 k-points): 16 min on 16 vCPUs (AMD EPYC).", "pydefect, finite-size charge corrections, 8 runs: 2 s each on 4 vCPUs (Intel Xeon), summing to 16 s.", "Its runs, timed or not, include those on the perfect crystal, and any on an element, but not those behind its hull of competing phases."]}}